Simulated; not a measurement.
{"formula": "CaCO3", "space_group": "Pnma", "property": "point defect", "of": {"defect": "Y on Ca's site"}, "method": {"name": "HSE06 supercell at one k-point, with the atoms held where r²SCAN left them after a search in PBEsol, and corrected for its size", "program": "VASP 6.6.1, with our DFT code for the band gap and the permittivities, and pydefect 0.10.1 for the correction"}, "notes": ["Charges from +1 to −3 were calculated, in a supercell of 80 atoms whose images lie 9.9 Å apart. There, at one mean-value k-point, away from Γ, VASP relaxed 21 defect structures with PBEsol, and then, with r²SCAN, the best at each charge that the defect held. A relaxation stops, often at its first step in the second functional, once it is predicted to gain under 4 meV more in the first or 8 meV in the second, and that gain is counted. One that runs out of steps may have up to 50 meV left. The size correction (after Kumagai and Oba) uses a static permittivity of 6.9 to 12.1 by axis.", "This Y has its usual valence at a charge of +1, so at −1 and −3 the last electrons may be trapped on the host's atoms beside it. Only the nearest neighbours are listed, so longer bonds may be left out.", "The remaining notes are on the crystal's structure and ground state.", "The gap in r²SCAN is typically 20 to 30% too narrow, by our tests."], "caution": "Some of these results are doubtful; see the notes after them.", "values": {"host_band_gap_eV": 6.22, "stable_charges": null, "transition_levels": [{"charges": "+1/-1", "above_valence_band_eV": 4.4, "below_conduction_band_eV": 1.82}, {"charges": "-1/-3", "above_valence_band_eV": null, "below_conduction_band_eV": null}]}, "structure": {"cell": {"a": 5.694, "b": 4.956, "c": 7.945}, "sites": [["Ca", "4c", 0.2404, 0.25, 0.0848], ["C", "4c", 0.0866, 0.25, 0.7377], ["O", "4c", 0.0972, 0.25, 0.5769], ["O", "8d", 0.0884, 0.0258, 0.8195]], "relaxed_in": "r²SCAN", "starting_structure": "a measured one from the Crystallography Open Database"}, "ground_state": {"method": "r²SCAN", "program": "our DFT code", "energy_above_hull_meV_per_atom": 0, "magnetic_order": "none"}, "notes_on_the_results": {"notes": ["VASP then ran HSE06 on five of the defect's structures and on the perfect cell, with the atoms held. Those are the states that were stable in r²SCAN or might become so, and the hybrid hasn't tested any other charge. The valence-band top is the perfect cell's highest level, moved by r²SCAN's step from its k-point to the true top, and the gap of 6.2 eV is HSE06's by our DFT code.", "The study in r²SCAN has these doubts. At a charge of −3, but for the move of the conduction-band bottom to HSE06's, electrons are bound hardly more deeply than in the perfect crystal, if at all, and may lie on the host. So that charge isn't counted. Whether a charge more negative than −1 is stable isn't known, since that turns on an energy that this method can't give. The hybrid ran only on its structures, so a level beside a charge of −3 isn't settled here either.", "As the Fermi level rises through the gap, the defect's charge seems to go from +1 to −1, then −3. (+1/−1) lies 4.40 eV above the valence-band top and 1.82 eV below the conduction-band bottom. It takes more than one electron at once (negative U), and there the charge 0 lies 0.96 eV higher. (−1/−3) isn't settled, and came out 4.85 eV above the valence-band top and 1.37 eV below the conduction-band bottom. It takes more than one electron at once (negative U), and there the charge −2 lies 1.04 eV higher.", "Counting from the valence-band top, the study from r²SCAN's energies, in the same gap, has (+1/−1) at 4.34 eV; (−1/−3) at 4.81 eV. Not all of that study's levels are settled.", "At a charge of +1, it has 9 O at 2.32 to 2.56 Å and 3 C at 2.85 to 2.89 Å, where Ca had 9 O at 2.40 to 2.65 Å and 3 C at 2.89 to 2.93 Å. At a charge of −1, it has 9 O at 2.28 to 2.64 Å and 3 C at 2.82 to 2.99 Å, where Ca had 9 O at 2.40 to 2.65 Å and 3 C at 2.89 to 2.93 Å. At a charge of −3, it has 9 O at 2.21 to 2.68 Å and 3 C at 2.75 to 3.04 Å, where Ca had 9 O at 2.40 to 2.65 Å and 3 C at 2.89 to 2.93 Å.", "HSE06 often makes so wide a gap too narrow, by a few tenths of an eV or, in the widest, by over 2 eV, so levels may lie further from one edge or both than is given, and one just inside the true gap may be missed."], "on_the_method": {"known_error": "Twenty donors' levels were 0.13 eV from measured ones on average, but the eight deeper than 0.1 eV were 0.3 off and the worst 1.2."}}, "run_times": {"this_property": ["Our DFT code, r²SCAN single point (20 atoms, 54 k-points): 15 s on 4 vCPUs (Intel Xeon).", "Our DFT code, HSE06 single point with band energies (20 atoms, 24 k-points, bands at 1 k-point): 47 s on 16 vCPUs (Intel Xeon).", "Our DFT code, r²SCAN single point with band energies (20 atoms, 90 k-points, bands at 4 k-points): 27 s on 4 vCPUs (Intel Xeon).", "Our DFT code, r²SCAN DFPT Γ-point phonons, permittivity and Born charges with their ground state (20 atoms, 54 k-points, further k-points of its own for the field's response): 48 s on 16 vCPUs (Intel Xeon).", "pydefect, finite-size charge corrections, 27 runs: 2 to 3 s each on 4 vCPUs, summing to 60 s.", "Its runs, timed or not, include those on the perfect crystal, and the semilocal search for the defect's structures."]}}